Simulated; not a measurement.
{"formula": "Ba2CuO2Br", "space_group": "R-3m", "property": "quasiparticle band gap", "method": {"name": "G₀W₀ from r²SCAN with the DFT code's correction for the incomplete basis, without phonons or spin–orbit coupling, but for the values that name the coupling", "program": "The DFT code, with the basis correction from", "known_error": "In our tests on 40 compounds of Cu, G₀W₀ from r²SCAN with the basis correction and the self-energy's diagonal alone missed 26 measured band gaps by 0.3 eV on average (by 14% in the median) and by 0.8 at worst, and was too wide in 6 and too narrow in 20. It lay from 0.19 eV below to 0.78 eV above the 14 measured optical gaps, which excitons can lower, and differed from them by 7% in the median. Spin–orbit coupling was included in those tests."}, "notes": ["For the gap with spin–orbit coupling, each band edge is moved as the coupling moves it in r²SCAN.", "Excitons absorb light below this gap: by some tens of meV in a covalent semiconductor, by up to several tenths of an eV in an oxide, and by 1 to 4 eV where molecular ions or separate groups, such as NO₂⁻ or VO₄³⁻, hold them.", "Coordinates of k are in the reciprocal axes of the conventional cell."], "caution": "Some of these results are doubtful; see the notes after them.", "structure": {"cell": {"a": 4.287, "c": 29.032}, "sites": [["Ba", "6c", 0, 0, 0.2484], ["Cu", "3a", 0, 0, 0], ["O", "6c", 0, 0, 0.0615], ["Br", "3b", 0, 0, 0.5]], "relaxed_in": "r²SCAN+rVV10", "starting_structure": "a measured one from the Crystallography Open Database"}, "values": {"band_gap_eV": 4.26, "gap_type": "direct, or nearly so", "valence_top_at": "zone-boundary point k = (0.5, 0, 0.5)", "conduction_bottom_at": "zone-boundary point k = (0.5, 0, 0.5)", "least_direct_gap_eV": 4.26, "numerical_error_eV": 0.33, "quasiparticle_weight_at_valence_top": 0.69, "quasiparticle_weight_at_conduction_bottom": 0.81, "gap_between_the_same_states_in_r²SCAN_eV": 2.54, "gap_between_the_same_states_with_bare_exchange_eV": 13.4, "band_gap_with_spin_orbit_eV": 4.25, "least_direct_gap_with_spin_orbit_eV": 4.25}, "ground_state": {"method": "r²SCAN+rVV10", "program": "dft", "energy_above_hull_meV_per_atom": 0, "band_gap_eV": 2.49, "magnetic_order": "none"}, "notes_on_the_results": {"notes": ["G₀W₀ starts from r²SCAN without rVV10, whose gap on this structure is 2.54 eV.", "Other k-points, in another valley or along a flat band, lie so near an edge in energy that whether the gap is direct is too close to tell. Taken at face value, the valence band is 0.01 eV lower at the zone-boundary point k = (0, 0.5, 1) than at the zone-boundary point k = (0.5, 0, 0.5).", "On 50 k-points, with the screening and the empty bands cut off at 100 eV, G₀W₀'s gap is an unconverged 3.46 eV between the final edge states. Extrapolating the mesh, from 16 and 50 points, changes that by −0.02 eV. The DFT code's own correction for the incomplete basis, taken from two further runs on that finer mesh, one without it and one with it and with the program's own choice of bands and screening cutoff, changes it by +0.82 eV. An edge lies between the mesh's points, where the correction is interpolated. The numerical error is about ±0.33 eV, mostly from the basis. The basis's share of that error isn't measured for this crystal, but is taken as 40% of the correction, and at least 0.25 eV.", "The compact d levels of Cu converge very slowly with the basis in GW, so where they form a band edge, the gap rests on the DFT code's correction for that basis, and may be off by a few tenths of an eV.", "Spin–orbit coupling changes r²SCAN's gap by under 0.02 eV.", "As is usual, this G₀W₀ takes only the self-energy's diagonal, and linearises the quasiparticle equation. The weights Z are from the runs without the basis correction.", "The DFT code gives the quasiparticle levels and their correction for the basis, and our own scripts extrapolate them in k-points and interpolate them onto a denser mesh of k-points."]}, "run_times": {"this_property": ["G₀W₀@r²SCAN quasiparticle energies with their ground state, 2 runs (6 atoms, 379 bands, 100 eV screening cutoff): 10 s (16 k-points) and 19 s (50 k-points) on 4 vCPUs.", "r²SCAN+rVV10 single point with band energies (6 atoms, 64 k-points, bands at 8 k-points): 5 s on 4 vCPUs (AMD EPYC).", "G₀W₀@r²SCAN quasiparticle energies without the basis correction, with their ground state (6 atoms, 50 k-points, 379 bands, 100 eV screening cutoff): 19 s on 4 vCPUs (AMD EPYC).", "G₀W₀@r²SCAN quasiparticle energies with the basis correction, with their ground state (6 atoms, 50 k-points, 231 bands, 100 eV screening cutoff): 18 s on 4 vCPUs (AMD EPYC).", "r²SCAN single point, 2 runs (6 atoms): 7 s (64 k-points) and 11 s (338 k-points) on 4 vCPUs (AMD EPYC).", "r²SCAN single point with band energies, 2 runs (6 atoms, 64 k-points): 8 s (bands at 26 k-points) and 12 s (bands at 60 k-points) on 4 vCPUs (AMD EPYC).", "r²SCAN+SOC single point with band energies (6 atoms, 64 k-points, with a search for the band edges over many further k-points): 9 s on 16 vCPUs (AMD EPYC).", "Together these used 9.7 vCPU-minutes."]}}